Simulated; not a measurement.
{"material": "amorphous Si₀.₈Sr₀.₂O₁.₈ on GaN", "family": "amorphous insulators on GaN and silicon carbide", "design": {"channel": "GaN", "host": "Si", "guest": "Sr", "share": 0.2, "nitrogen": 0}, "what": "one cell of amorphous Si₀.₈Sr₀.₂O₁.₈", "formula": "Sr8O72Si32", "method": "Quenched from the melt with the learned potential PET-MAD, which also gave the vibrations, and relaxed with its cell in r²SCAN (our DFT code). The gap with vibrations is from one snapshot, so its difference from the gap at rest is noisy. A gap is at Γ. It passes over one filled level for every 20 anions, and up to as many empty ones that are spread over fewer than ten atoms. The optical permittivity is from r²SCAN in VASP.", "check_against_measurements": {"summary": "Barriers for holes were compared with 18 photoemission values from three groups, mostly of simple oxides on GaN. A change of insulator within one group's values was 0.63 eV off, against 1.03 eV for predicting no change, but among the metal oxides alone it was hardly better than predicting no change. Barriers for electrons failed the same check (1.6 eV off, no better than no change), and oxynitrides, the interface's own dipole and the other properties are unchecked.", "properties": {"barrier for holes": {"bar": "missed, with an error in a change of 0.63 eV, where 0.5 was allowed and predicting no change gives 1.03", "least_change_taken_as_resolved": "0.65 eV"}}, "failed": {"barrier for electrons": "an error in a change of 1.63 eV, against a bar of 0.50 and 1.60 for predicting no change"}}, "known_limit": "Against 12 measured cases on GaN and SiC, ten of this method's conduction edges were within about 0.8 eV, as often high as low. MgO's was about 3 eV too low, and that of an oxide of Al and Ti 1.5 eV too high. So a change in the barrier for electrons between insulators was no better than predicting none.", "caveats": ["By our own rule, a cell is partly crystallised if its cations' strongest Bragg peak is over half a perfect crystal's. Glassy ones have 0.15 to 0.4 of it, and some lie between.", "The hybrid's gaps of these glasses can miss those of real films by about 2 eV either way. Silica's is 9.9 eV against a measured 8.9 (Afanas'ev and Stesmans, 2000), and MgO's barriers on GaN are 2.3 eV for holes and 0.1 for electrons, against a measured 1.2 and 2.8 (Supardan and colleagues, 2019)."], "quench_ps": 14.1, "partly_crystallised": false, "density_g_cm3": 2.696, "optical_permittivity_zz": 2.308, "gap_ev": {"r2scan": 4.807, "hse06": 5.889, "dielectric_dependent_pbe0": 8.461, "dielectric_dependent_pbe0_with_vibrations": 8.153}, "cations": {"Si": {"anions_around": 4.0, "median_bond_angstrom": 1.631}, "Sr": {"anions_around": 6.0, "median_bond_angstrom": 2.579}}, "largest_force_left_ev_angstrom": 0.049, "structure_from_learned_potential": {"lattice_angstrom": [[11.938, 0.0, 0.0], [0.0, 11.938, 0.0], [0.0, 0.0, 11.938]], "sites_fractional": [["O", 0.8301, 0.6714, 0.4538], ["Si", 0.6903, 0.9276, 0.0365], ["Si", 0.7317, 0.2752, 0.2174], ["Si", 0.0908, 0.2103, 0.4663], ["Si", 0.7093, 0.164, 0.441], ["O", 0.1878, 0.4991, 0.3937], ["O", 0.1891, 0.3011, 0.4962], ["O", 0.2957, 0.144, 0.8201], ["Si", 0.786, 0.7199, 0.7367], ["O", 0.0127, 0.8603, 0.9849], ["O", 0.4773, 0.8112, 0.8548], ["Sr", 0.0173, 0.2458, 0.771], ["Si", 0.4475, 0.3431, 0.418], ["O", 0.2919, 0.9261, 0.8349], ["O", 0.1446, 0.0425, 0.9531], ["O", 0.202, 0.4167, 0.0789], ["O", 0.4798, 0.0313, 0.7986], ["O", 0.5, 0.7321, 0.1306], ["O", 0.3722, 0.4195, 0.5106], ["Si", 0.4182, 0.9091, 0.7873], ["Si", 0.1032, 0.5841, 0.3295], ["Si", 0.9182, 0.5054, 0.7025], ["Si", 0.6758, 0.4051, 0.5006], ["Si", 0.4764, 0.0969, 0.5052], ["O", 0.9516, 0.9407, 0.7971], ["O", 0.5259, 0.3946, 0.1105], ["Sr", 0.694, 0.2968, 0.7483], ["O", 0.8693, 0.7529, 0.8384], ["O", 0.0946, 0.2301, 0.164], ["Si", 0.126, 0.6063, 0.8404], ["O", 0.8117, 0.5907, 0.7116], ["Si", 0.6038, 0.6864, 0.0511], ["O", 0.8381, 0.1242, 0.7788], ["O", 0.6623, 0.5853, 0.1204], ["O", 0.4934, 0.5515, 0.2497], ["O", 0.7877, 0.4576, 0.4437], ["Sr", 0.8946, 0.9834, 0.2848], ["O", 0.1315, 0.5915, 0.1988], ["Sr", 0.412, 0.4503, 0.8363], ["O", 0.1259, 0.6028, 0.9807], ["Si", 0.887, 0.5507, 0.4598], ["O", 0.689, 0.2427, 0.0941], ["Si", 0.0389, 0.9898, 0.025], ["Si", 0.5978, 0.483, 0.1836], ["O", 0.7002, 0.2718, 0.5255], ["O", 0.6028, 0.3516, 0.9141], ["O", 0.4104, 0.8705, 0.6566], ["O", 0.453, 0.0418, 0.2051], ["Si", 0.412, 0.6445, 0.1873], ["Si", 0.1945, 0.5529, 0.0849], ["O", 0.7582, 0.9657, 0.924], ["O", 0.6289, 0.4611, 0.6097], ["O", 0.3407, 0.7195, 0.275], ["O", 0.7961, 0.7993, 0.6237], ["O", 0.3417, 0.3502, 0.3282], ["Si", 0.9892, 0.2873, 0.2378], ["O", 0.9767, 0.549, 0.3562], ["O", 0.3337, 0.7766, 0.4782], ["O", 0.0569, 0.3067, 0.9496], ["O", 0.2413, 0.5566, 0.8005], ["O", 0.2246, 0.9526, 0.5517], ["O", 0.6694, 0.2027, 0.3151], ["O", 0.4054, 0.1086, 0.6186], ["O", 0.9965, 0.4, 0.1606], ["O", 0.6588, 0.7352, 0.7742], ["O", 0.96, 0.5256, 0.5715], ["O", 0.4753, 0.2642, 0.754], ["Si", 0.5391, 0.6949, 0.8199], ["Si", 0.5788, 0.2949, 0.0297], ["Si", 0.4725, 0.0627, 0.0747], ["O", 0.022, 0.9349, 0.4473], ["O", 0.1575, 0.1053, 0.3991], ["O", 0.0886, 0.7407, 0.8141], ["O", 0.7006, 0.4083, 0.2354], ["O", 0.7348, 0.9528, 0.1602], ["O", 0.5528, 0.6283, 0.9395], ["Si", 0.3484, 0.8981, 0.5417], ["Si", 0.7493, 0.775, 0.4904], ["Si", 0.8645, 0.0293, 0.869], ["Sr", 0.8957, 0.9981, 0.5908], ["O", 0.141, 0.7053, 0.3802], ["O", 0.0184, 0.537, 0.7886], ["O", 0.4892, 0.192, 0.0325], ["O", 0.5649, 0.98, 0.0216], ["O", 0.0605, 0.9929, 0.1555], ["O", 0.6186, 0.7462, 0.4763], ["O", 0.6111, 0.0771, 0.492], ["O", 0.3262, 0.593, 0.0962], ["O", 0.4746, 0.615, 0.7376], ["O", 0.0323, 0.166, 0.5752], ["Si", 0.2591, 0.3949, 0.4316], ["Si", 0.1465, 0.9731, 0.4402], ["Si", 0.4176, 0.1468, 0.751], ["Sr", 0.2413, 0.0791, 0.2036], ["O", 0.4556, 0.2107, 0.4369], ["O", 0.0198, 0.2766, 0.3686], ["O", 0.8787, 0.3798, 0.7214], ["O", 0.6821, 0.7901, 0.0241], ["O", 0.3465, 0.0381, 0.0186], ["O", 0.4268, 0.9768, 0.4578], ["Si", 0.9864, 0.8185, 0.8578], ["Si", 0.2692, 0.0393, 0.906], ["O", 0.863, 0.2388, 0.2258], ["O", 0.567, 0.4042, 0.4093], ["Si", 0.0885, 0.3398, 0.0705], ["Sr", 0.5909, 0.9087, 0.3125], ["Si", 0.2557, 0.7734, 0.3644], ["Sr", 0.4939, 0.6074, 0.5443], ["O", 0.8269, 0.1079, 0.4385], ["O", 0.2208, 0.9042, 0.3406], ["O", 0.9376, 0.0693, 0.9777], ["O", 0.7752, 0.8842, 0.4176]]}, "structure_after_r2scan": {"lattice_angstrom": [[11.831, 0.204, -0.035], [0.204, 11.934, 0.247], [-0.035, 0.247, 12.015]], "sites_fractional": [["O", 0.8147, 0.6636, 0.4661], ["Si", 0.6879, 0.9233, 0.0375], ["Si", 0.7295, 0.2638, 0.2168], ["Si", 0.087, 0.2136, 0.4683], ["Si", 0.7115, 0.1577, 0.4422], ["O", 0.1856, 0.5041, 0.393], ["O", 0.1887, 0.2995, 0.4917], ["O", 0.2979, 0.1486, 0.8141], ["Si", 0.791, 0.7186, 0.7408], ["O", 0.018, 0.8623, 0.9815], ["O", 0.4768, 0.8055, 0.8549], ["Sr", 0.0217, 0.2291, 0.786], ["Si", 0.4487, 0.3448, 0.4162], ["O", 0.2937, 0.93, 0.8347], ["O", 0.1388, 0.0483, 0.9363], ["O", 0.1943, 0.424, 0.0922], ["O", 0.4829, 0.0275, 0.7957], ["O", 0.4938, 0.7298, 0.1244], ["O", 0.372, 0.416, 0.5095], ["Si", 0.4198, 0.9084, 0.786], ["Si", 0.0996, 0.5943, 0.3302], ["Si", 0.9257, 0.5017, 0.7062], ["Si", 0.6809, 0.4011, 0.4934], ["Si", 0.479, 0.0973, 0.5068], ["O", 0.9463, 0.9414, 0.7955], ["O", 0.5249, 0.3932, 0.1049], ["Sr", 0.6992, 0.3019, 0.747], ["O", 0.8738, 0.7505, 0.842], ["O", 0.0946, 0.2352, 0.1736], ["Si", 0.1295, 0.6099, 0.8407], ["O", 0.8177, 0.5896, 0.7167], ["Si", 0.6031, 0.6837, 0.0525], ["O", 0.8271, 0.1246, 0.7733], ["O", 0.6627, 0.5804, 0.1251], ["O", 0.4885, 0.545, 0.2448], ["O", 0.7925, 0.4522, 0.4353], ["Sr", 0.8965, 0.9788, 0.2821], ["O", 0.1194, 0.6028, 0.1983], ["Sr", 0.4162, 0.4457, 0.8379], ["O", 0.1175, 0.6061, 0.9794], ["Si", 0.8842, 0.5476, 0.4619], ["O", 0.6867, 0.2327, 0.0955], ["Si", 0.0396, 0.9923, 0.0163], ["Si", 0.5946, 0.4767, 0.1808], ["O", 0.7053, 0.2667, 0.5203], ["O", 0.6054, 0.3506, 0.9123], ["O", 0.4132, 0.8712, 0.6571], ["O", 0.4509, 0.044, 0.2019], ["Si", 0.407, 0.6452, 0.1857], ["Si", 0.1853, 0.5601, 0.0888], ["O", 0.7551, 0.9621, 0.9246], ["O", 0.6389, 0.4582, 0.6019], ["O", 0.3422, 0.7199, 0.2777], ["O", 0.7986, 0.8001, 0.6265], ["O", 0.3416, 0.3567, 0.3269], ["Si", 0.9833, 0.289, 0.2409], ["O", 0.9728, 0.5631, 0.3591], ["O", 0.3373, 0.7785, 0.4789], ["O", 0.067, 0.3093, 0.9554], ["O", 0.2498, 0.5622, 0.8095], ["O", 0.2261, 0.9545, 0.5512], ["O", 0.6671, 0.1908, 0.3147], ["O", 0.406, 0.1139, 0.6169], ["O", 0.9821, 0.4006, 0.1573], ["O", 0.6628, 0.7345, 0.778], ["O", 0.9586, 0.5149, 0.5725], ["O", 0.4824, 0.2617, 0.7512], ["Si", 0.5438, 0.6905, 0.8214], ["Si", 0.5783, 0.2923, 0.0276], ["Si", 0.4686, 0.0645, 0.0715], ["O", 0.0236, 0.9334, 0.448], ["O", 0.1503, 0.109, 0.3978], ["O", 0.0925, 0.7456, 0.8101], ["O", 0.6974, 0.396, 0.2338], ["O", 0.7346, 0.9488, 0.1583], ["O", 0.559, 0.624, 0.9425], ["Si", 0.3517, 0.8983, 0.5407], ["Si", 0.7452, 0.7775, 0.4972], ["Si", 0.8559, 0.0282, 0.8649], ["Sr", 0.8995, 0.9946, 0.5918], ["O", 0.1418, 0.7118, 0.3792], ["O", 0.029, 0.5411, 0.7825], ["O", 0.4859, 0.194, 0.0266], ["O", 0.5604, 0.9783, 0.0209], ["O", 0.0636, 0.9967, 0.1453], ["O", 0.6113, 0.76, 0.4877], ["O", 0.6155, 0.0734, 0.4997], ["O", 0.3158, 0.601, 0.0992], ["O", 0.4847, 0.6105, 0.7397], ["O", 0.0334, 0.1662, 0.5793], ["Si", 0.2579, 0.3958, 0.4302], ["Si", 0.1461, 0.9762, 0.4404], ["Si", 0.4221, 0.1477, 0.7475], ["Sr", 0.24, 0.0816, 0.2044], ["O", 0.4606, 0.2111, 0.4326], ["O", 0.0106, 0.2852, 0.3724], ["O", 0.8906, 0.3771, 0.7362], ["O", 0.6819, 0.7866, 0.0281], ["O", 0.3411, 0.0433, 0.0164], ["O", 0.4285, 0.981, 0.4591], ["Si", 0.9881, 0.8191, 0.8581], ["Si", 0.269, 0.0435, 0.9007], ["O", 0.8636, 0.2286, 0.2259], ["O", 0.568, 0.4044, 0.4069], ["Si", 0.0851, 0.3454, 0.0763], ["Sr", 0.5924, 0.915, 0.3147], ["Si", 0.2579, 0.7766, 0.3654], ["Sr", 0.498, 0.6079, 0.5473], ["O", 0.8319, 0.1018, 0.4365], ["O", 0.2224, 0.9098, 0.3415], ["O", 0.9326, 0.0713, 0.9676], ["O", 0.7765, 0.8809, 0.416]]}, "run_times": ["r²SCAN and HSE06 on the channel's crystal in our DFT code (4 atoms): 11 s on 16 vCPUs (Intel Xeon).", "melt, quench and vibrations of the glass with PET-MAD, 6 runs (112 atoms): 2,653 to 2,902 s each on 4 vCPUs (AMD EPYC).", "r²SCAN relaxation of the glass in our DFT code, 6 runs (112 atoms): 242 to 534 s each on 16 vCPUs (AMD EPYC, Intel Xeon).", "levels of the glass in our DFT code, once with HSE06 and twice with dielectric-dependent PBE0, 6 runs (112 atoms): 227 to 497 s each on 16 vCPUs (AMD EPYC, Intel Xeon).", "melt and quench of the insulator on the channel with PET-MAD, 10 runs (289 atoms): 871 to 1,677 s each on 16 vCPUs (AMD EPYC, Intel Xeon).", "r²SCAN relaxation of the stack in our DFT code, 10 runs (379 atoms): 331 to 816 s each on 16 vCPUs (AMD EPYC, Intel Xeon)."]}